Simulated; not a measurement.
{"formula": "CaMnOS", "space_group": "P6_3mc", "property": "refractive index and optical absorption", "method": {"name": "r²SCAN by independent particles, moved to HSE06's gap, without excitons, local fields, phonons or spin–orbit coupling", "program": "dft", "known_error": "We have no test on magnets, and in our tests on 54 other crystals with direct gaps over 1.2 eV, it missed the refractive index measured below the gap by 3% on average."}, "notes": ["In a magnet one shift for all transitions is crude, and those within an ion's own shell, which colour many such crystals, are missing. Its magnetic order, with its orbitals, has less symmetry than the given structure, and so adds to any difference between polarisations. Domains, or warmth, would average that part out.", "The onsets share the error of HSE06's gap. In our tests on 44 magnetic insulators of 3d metals, HSE06 missed the measured gap, mostly an edge of absorption, by 0.7 eV on average, and was usually too wide.", "The remaining notes are on the crystal's structure and ground state.", "r²SCAN can choose the wrong magnetic order, or give one to a crystal that really has none."], "caution": "Some of these results are doubtful; see the notes after them.", "values": {"refractive_index_at_long_wavelengths": 2.13, "electronic_permittivity": 4.52, "refractive_index_at_589_nm": 2.21, "refractive_index_at_589_nm_by_polarisation": {"across c": 2.26, "along c": 2.12}, "birefringence_at_long_wavelengths": 0.127, "birefringence_at_589_nm": 0.166, "abbe_number": 17, "onset_of_direct_absorption_at_1_per_μm_eV": 3.73, "onset_above_band_gap_eV": 0.01, "onset_of_direct_absorption_at_10_per_μm_eV": 3.81, "direct_absorption_at_589_nm_per_μm": 0, "efficiency_of_an_ideal_solar_cell_0.5_μm_thick_by_direct_absorption_percent": 0.5}, "structure": {"cell": {"a": 3.767, "c": 11.571}, "sites": [["Ca", "2b", "1/3", "2/3", 0], ["Mn", "2a", 0, 0, 0.2322], ["O", "2a", 0, 0, 0.0656], ["S", "2b", "1/3", "2/3", 0.3215]], "relaxed_in": "r²SCAN", "starting_structure": "a calculated one from the Open Quantum Materials Database"}, "ground_state": {"method": "r²SCAN", "program": "dft", "energy_above_hull_meV_per_atom": 0, "magnetic_order": "antiferromagnetic"}, "notes_on_the_results": {"notes": ["Every transition is moved up by 1.17 eV, which makes the least direct gap 3.72 eV, as in HSE06. That is also its band gap.", "The transition across r²SCAN's least direct gap is forbidden or nearly so: its Kane energy 2|p|²/m is under 0.01 eV. The first transition at that point whose mean Kane energy is 1 eV or more lies 1.21 eV higher. But absorption is strong just above that gap, so the transition across the least direct gap doesn't describe the edge.", "Some polarisation reaches 1 per μm at 3.72 eV, and at 3.82 eV all of them do, a spread of 0.10 eV. By axis, it is first reached at 3.72 eV across c and 3.82 eV along c.", "Up to 11 eV, the mean ε₂, smoothed by 0.1 eV, has peaks of 3.7 at 4.6 eV, 5.8 at 6.8 eV, 5.6 at 7.6 eV and 5.9 at 9.0 eV.", "The order of its spins splits polarisations that the given structure makes alike, so the spread of the onsets is unsure, and the birefringence may owe something to that order.", "The remaining notes are on the crystal's structure and ground state.", "A non-collinear magnetic order, of which none was calculated, is likely to be lower.", "In its magnetic order, a distortion shifts atoms by up to 0.03 Å, which is averaged out in the structure that is given.", "Without a U, the gap in r²SCAN of a compound with moments on an open d shell can be several times too narrow."]}, "run_times": {"this_property": ["HSE06 single point with band energies (32 atoms, 18 k-points, bands at 7 k-points, spin-polarised): 3.9 min on 32 vCPUs (Intel Xeon).", "r²SCAN single point with independent-particle optics (32 atoms, 144 k-points, 341 bands, k·p interpolation between the k-points, spin-polarised): 10 min on 16 vCPUs (Intel Xeon).", "r²SCAN single point with independent-particle optics (32 atoms, 144 k-points, 1 k-point for the optics, 135 empty bands, spin-polarised): 1.7 min on 16 vCPUs (AMD EPYC).", "Together these used 5.2 vCPU-hours."]}}